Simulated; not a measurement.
{"series": "Capture at the levels of C_i in α-Al₂O₃", "what_changes": "the charge", "about": "These values are gathered from the members' own records, and the series may have further members that aren't given here. A pair of members is compared in the methods that have both. The methods disagree on it if two put it in opposite orders, each by more than any stated margin, and it's otherwise too close to tell if one is within that margin. Signs are counted likewise. A percentage is null where the mean size is within the margin. Agreement between methods doesn't show that they're right.", "quantities": [{"quantity": "the level above the valence band, in eV", "methods_and_checks": ["DFT, in supercells of 120 to 224 sites, with the screened hybrid HSE06, r²SCAN with 1/ε∞ of exact exchange (DD-r²SCAN), the middle-range hybrid HISS and plain r²SCAN. Each has its own band edges and its own curves, along the line between the two charges' minima. A small v is a vacancy. HSE06's levels passed their lab check, missing 55 measured ones, mostly in Si, Ge and GaN, by 0.13 eV on average (10% of the gap), while HISS's and r²SCAN's failed it. HSE06's differences within a host missed by 0.14 eV, nearly their own mean size, its only three in oxides were about 0.4 eV too shallow, and no gate oxide or silicon nitride was checked."], "members": [{"member": "(+3/+2)", "note": "Its own record has further notes. The search for starts, in HSE06 or r²SCAN, met a state well under its own lowest C_i(+3), at this charge or another, in which the host had rearranged further or another defect had formed. That state wasn't taken as a start. The search for starts, in HSE06 or r²SCAN, met a state well under its own lowest C_i(+2), at this charge or another, in which the host had rearranged further or another defect had formed. That state wasn't taken as a start.", "HSE06": 2.39, "DD-r²SCAN": 3.56, "HISS": 3.07, "r²SCAN": 1.62}, {"member": "(+2/+1)", "note": "+1 is never the stable charge. Its own record has further notes. The search for starts, in HSE06 or r²SCAN, met a state well under its own lowest C_i(+2), at this charge or another, in which the host had rearranged further or another defect had formed. That state wasn't taken as a start.", "HSE06": 4.12, "DD-r²SCAN": 4.99, "HISS": 4.69, "r²SCAN": 3.13}, {"member": "(0/-1)", "note": "Its own record has further notes.", "HSE06": 4.88, "DD-r²SCAN": 5.89, "HISS": 5.54, "r²SCAN": 4.03}, {"member": "(-1/-2)", "HSE06": 5.43, "DD-r²SCAN": 6.6, "HISS": 6.14, "r²SCAN": 4.7}], "agreement": {"margin": 0.03, "all methods": {"on_each_member's_sign": {"agree": 4, "disagree": 0}, "on_each_pair's_order": {"agree": 6, "disagree": 0}}, "DD-r²SCAN against HSE06": {"on_each_member's_sign": {"agree": 4, "disagree": 0}, "on_each_pair's_order": {"agree": 6, "disagree": 0}, "mean_difference": 1.05, "mean_absolute_difference_as_percent_of_the_mean_size": 25.1, "mean_absolute_difference_in_changes_between_members_as_percent_of_their_mean_size": 10.7}, "HISS against HSE06": {"on_each_member's_sign": {"agree": 4, "disagree": 0}, "on_each_pair's_order": {"agree": 6, "disagree": 0}, "mean_difference": 0.655, "mean_absolute_difference_as_percent_of_the_mean_size": 15.6, "mean_absolute_difference_in_changes_between_members_as_percent_of_their_mean_size": 4.5}, "r²SCAN against HSE06": {"on_each_member's_sign": {"agree": 4, "disagree": 0}, "on_each_pair's_order": {"agree": 6, "disagree": 0}, "mean_difference": -0.835, "mean_absolute_difference_as_percent_of_the_mean_size": 19.9, "mean_absolute_difference_in_changes_between_members_as_percent_of_their_mean_size": 8.7}}}, {"quantity": "the mean of the two charges' relaxation energies, in eV", "methods_and_checks": ["DFT, in supercells of 120 to 224 sites, with the screened hybrid HSE06, r²SCAN with 1/ε∞ of exact exchange (DD-r²SCAN), the middle-range hybrid HISS and plain r²SCAN. Each has its own band edges and its own curves, along the line between the two charges' minima. A small v is a vacancy. These missed their lab check: 20 in HSE06, mostly in GaN, were too large by 0.17 eV on average (53% of their mean), as an offset and not a factor, though changes within a host were good to 28%."], "members": [{"member": "(+3/+2)", "note": "Its own record has further notes.", "HSE06": 2.54, "DD-r²SCAN": 2.8, "HISS": 2.78, "r²SCAN": 2.43}, {"member": "(+2/+1)", "note": "+1 is never the stable charge. Its own record has further notes. HSE06's, DD-r²SCAN's, HISS's and r²SCAN's rest on an extended curve.", "HSE06": 3.49, "DD-r²SCAN": 3.78, "HISS": 3.85, "r²SCAN": 3.3}, {"member": "(0/-1)", "note": "Its own record has further notes.", "HSE06": 1.76, "DD-r²SCAN": 1.82, "HISS": 1.84, "r²SCAN": 1.69}, {"member": "(-1/-2)", "HSE06": 1.84, "DD-r²SCAN": 2.02, "HISS": 2.02, "r²SCAN": 1.78}], "agreement": {"margin": 0.03, "all methods": {"on_each_member's_sign": {"agree": 4, "disagree": 0}, "on_each_pair's_order": {"agree": 6, "disagree": 0}}, "DD-r²SCAN against HSE06": {"on_each_member's_sign": {"agree": 4, "disagree": 0}, "on_each_pair's_order": {"agree": 6, "disagree": 0}, "mean_difference": 0.197, "mean_absolute_difference_as_percent_of_the_mean_size": 8.2, "mean_absolute_difference_in_changes_between_members_as_percent_of_their_mean_size": 13.1}, "HISS against HSE06": {"on_each_member's_sign": {"agree": 4, "disagree": 0}, "on_each_pair's_order": {"agree": 6, "disagree": 0}, "mean_difference": 0.215, "mean_absolute_difference_as_percent_of_the_mean_size": 8.9, "mean_absolute_difference_in_changes_between_members_as_percent_of_their_mean_size": 15.3}, "r²SCAN against HSE06": {"on_each_member's_sign": {"agree": 4, "disagree": 0}, "on_each_pair's_order": {"agree": 6, "disagree": 0}, "mean_difference": -0.108, "mean_absolute_difference_as_percent_of_the_mean_size": 4.5, "mean_absolute_difference_in_changes_between_members_as_percent_of_their_mean_size": 7.3}}}, {"quantity": "the classical barrier to capturing an electron, in eV, where the level is in the gap and the curves give one under 2.5", "methods_and_checks": ["DFT, in supercells of 120 to 224 sites, with the screened hybrid HSE06, r²SCAN with 1/ε∞ of exact exchange (DD-r²SCAN), the middle-range hybrid HISS and plain r²SCAN. Each has its own band edges and its own curves, along the line between the two charges' minima. A small v is a vacancy. These missed their lab check: half of 16 in HSE06 were 0.12 to 2.3 eV where the measured activation energy is under 0.09, so a high one doesn't show that the real capture is slow."], "members": [{"member": "(+3/+2)", "note": "Its own record has further notes. HSE06's is over 2.5.", "r²SCAN": 2.36}, {"member": "(+2/+1)", "note": "+1 is never the stable charge. Its own record has further notes. HSE06's, DD-r²SCAN's, HISS's and r²SCAN's rest on an extended curve.", "HSE06": 0.07, "DD-r²SCAN": 0.01, "HISS": 0.04, "r²SCAN": 0.03}, {"member": "(0/-1)", "note": "Its own record has further notes.", "HSE06": 0.44, "DD-r²SCAN": 1.14, "HISS": 0.84, "r²SCAN": 0.4}, {"member": "(-1/-2)", "HSE06": 0.06, "DD-r²SCAN": 0.3, "HISS": 0.2, "r²SCAN": 0.03}], "agreement": {"margin": 0.03, "all methods": {"on_each_member's_sign": {"agree": 1, "disagree": 0, "too_close_to_tell": 2}, "on_each_pair's_order": {"agree": 2, "disagree": 0, "too_close_to_tell": 1}}, "HSE06 against r²SCAN": {"on_each_member's_sign": {"agree": 1, "disagree": 0, "too_close_to_tell": 2}, "on_each_pair's_order": {"agree": 2, "disagree": 0, "too_close_to_tell": 1}, "mean_difference": 0.0367, "mean_absolute_difference_as_percent_of_the_mean_size": 23.9, "mean_absolute_difference_in_changes_between_members_as_percent_of_their_mean_size": 2.7}, "DD-r²SCAN against r²SCAN": {"on_each_member's_sign": {"agree": 1, "disagree": 0, "too_close_to_tell": 2}, "on_each_pair's_order": {"agree": 2, "disagree": 0, "too_close_to_tell": 1}, "mean_difference": 0.33, "mean_absolute_difference_as_percent_of_the_mean_size": 223.9, "mean_absolute_difference_in_changes_between_members_as_percent_of_their_mean_size": 205.4}, "HISS against r²SCAN": {"on_each_member's_sign": {"agree": 1, "disagree": 0, "too_close_to_tell": 2}, "on_each_pair's_order": {"agree": 2, "disagree": 0, "too_close_to_tell": 1}, "mean_difference": 0.207, "mean_absolute_difference_as_percent_of_the_mean_size": 134.8, "mean_absolute_difference_in_changes_between_members_as_percent_of_their_mean_size": 116.2}}}, {"quantity": "the classical barrier to capturing a hole, in eV, where the level is in the gap and the curves give one under 2.5", "methods_and_checks": ["DFT, in supercells of 120 to 224 sites, with the screened hybrid HSE06, r²SCAN with 1/ε∞ of exact exchange (DD-r²SCAN), the middle-range hybrid HISS and plain r²SCAN. Each has its own band edges and its own curves, along the line between the two charges' minima. A small v is a vacancy. These missed their lab check: half of 16 in HSE06 were 0.12 to 2.3 eV where the measured activation energy is under 0.09, so a high one doesn't show that the real capture is slow."], "members": [{"member": "(+3/+2)", "note": "Its own record has further notes.", "HSE06": 0.0, "DD-r²SCAN": 0.13, "HISS": 0.03, "r²SCAN": 0.06}, {"member": "(+2/+1)", "note": "+1 is never the stable charge. Its own record has further notes. HSE06's is not found, as the level stops moving."}, {"member": "(0/-1)", "note": "Its own record has further notes. r²SCAN's rests on an extended curve.", "HSE06": 1.96, "r²SCAN": 1.12}, {"member": "(-1/-2)", "note": "HSE06's is over 2.5."}], "agreement": {"margin": 0.03, "all methods": {"on_each_member's_sign": {"agree": 1, "disagree": 0, "too_close_to_tell": 1}, "on_each_pair's_order": {"agree": 1, "disagree": 0}}, "r²SCAN against HSE06": {"on_each_member's_sign": {"agree": 1, "disagree": 0, "too_close_to_tell": 1}, "on_each_pair's_order": {"agree": 1, "disagree": 0}, "mean_difference": -0.39, "mean_absolute_difference_as_percent_of_the_mean_size": 45.9, "mean_absolute_difference_in_changes_between_members_as_percent_of_their_mean_size": 45.9}}}]}